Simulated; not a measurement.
{"formula": "Cu8ZnGe2", "space_group": "Immm", "property": "electric field gradients and quadrupole couplings", "method": {"name": "r²SCAN", "program": "dft", "known_error": "In our tests on 74 crystals, 83 quadrupole couplings of various elements lay typically 10% from the measured ones, and within 25% four times in five, though small ones can be far off."}, "notes": ["The gradients are for atoms at rest. Vzz is the tensor's principal value of largest size. A coupling is the size of eQVzz/h, for the isotope's tabulated quadrupole moment Q (Stone, IAEA, INDC(NDS)-0833, 2021). A site's number counts its element's sites in the structure's order."], "caution": "Some of these results are doubtful; see the notes after them.", "structure": {"cell": {"a": 3.842, "b": 6.493, "c": 11.292}, "sites": [["Cu", "4g", 0, 0.2768, 0], ["Cu", "4i", 0, 0, 0.1588], ["Cu", "8l", 0, 0.2322, 0.3416], ["Zn", "2b", 0, 0.5, 0.5], ["Ge", "4j", 0.5, 0, 0.3233]], "relaxed_in": "r²SCAN", "starting_structure": "a calculated one from the Alexandria database"}, "values": {"sites": {"Cu1": {"Vzz_1e21_V_per_m2": 1.33, "asymmetry": 0.15, "Vzz_axis": "along b", "isotope": "63Cu", "quadrupole_coupling_size_MHz": 7.06, "highest_NQR_line_MHz": 3.54}, "Cu2": {"Vzz_1e21_V_per_m2": 0.4, "asymmetry": 0.27, "Vzz_axis": "along a", "isotope": "63Cu", "quadrupole_coupling_size_MHz": 2.15, "highest_NQR_line_MHz": 1.09}, "Cu3": {"Vzz_1e21_V_per_m2": 1.75, "asymmetry": 0.23, "Vzz_axis": "at 58° to its shortest bond (to Ge)", "isotope": "63Cu", "quadrupole_coupling_size_MHz": 9.32, "highest_NQR_line_MHz": 4.7}, "Zn": {"Vzz_1e21_V_per_m2": -1.83, "asymmetry": 0.05, "isotope": "67Zn", "quadrupole_coupling_size_MHz": 5.41, "highest_NQR_line_MHz": 1.62}, "Ge": {"Vzz_1e21_V_per_m2": 3.81, "asymmetry": 0.7, "isotope": "73Ge", "quadrupole_coupling_size_MHz": 18.1, "highest_NQR_line_MHz": 2.89}}}, "ground_state": {"method": "r²SCAN", "program": "dft", "energy_above_hull_meV_per_atom": 61, "magnetic_order": "none"}, "notes_on_the_results": {"notes": ["At Cu1, a coarser mesh of k-points changes the gradient by 8%.", "At Cu2, a coarser mesh of k-points changes the gradient by 13%.", "By Löwdin's projections, Cu1's d orbitals hold 9.77 electrons, and dxy + dx²−y² − (dxz + dyz)/2 − dz² is 0.00, with z along the axis of Vzz; Cu2's d orbitals hold 9.78 electrons, and dxy + dx²−y² − (dxz + dyz)/2 − dz² is +0.01, with z along the axis of Vzz; Cu3's d orbitals hold 9.76 electrons, and dxy + dx²−y² − (dxz + dyz)/2 − dz² is 0.00, with z along the axis of Vzz. These counts move charge from anions to cations, so they compare only between sites with like neighbours, and to about 0.03 electron. A positive imbalance makes Vzz more positive, but uneven p orbitals, which aren't counted, often outweigh it.", "At Zn and Ge, a coarser mesh of k-points may change the gradient by up to a quarter, or by 0.04 × 10²¹ V/m² where it is small."]}, "run_times": {"this_property": ["r²SCAN single point with electric field gradients (11 atoms, 1,296 k-points): 28 s on 16 vCPUs (Intel Xeon).", "r²SCAN single point with electric field gradients (11 atoms, 648 k-points): 47 s on 4 vCPUs (Intel Xeon).", "r²SCAN single point (11 atoms, 648 k-points): 78 s on 4 vCPUs (Intel Xeon).", "Together these used 16 vCPU-minutes."]}}